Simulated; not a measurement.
{"property": "core-level binding energies and their shifts (XPS)", "molecule": "Ti(NEtMe)4", "molecule_name": "tetrakis(ethylmethylamido)titanium", "structure_from": "One conformer of a single free molecule, which r²SCAN+rVV10 in our DFT code relaxed from the learned potential OrbMol's. Some such vapours are largely dimers, and some of these compounds may never have been made.", "series": ["Core levels of compounds of Ti, as free molecules, changing the ligands", "Core levels of the compounds M(NEtMe)4, as free molecules, changing the central atom M"], "definition": "A binding energy is the energy that takes one electron out of that atom's core shell, with the other electrons relaxed and the nuclei held, as in the main line of an X-ray photoelectron spectrum (XPS). It counts from the vacuum level. A shift is this line less the other, so that a positive one is a higher binding energy. Its initial-state part is the change in the depth of the shell's Kohn–Sham level without a hole, and its final-state part is the rest, which is negative where the hole is better screened. Satellites, multiplets and vibrations are left out.", "method": "Plane-wave PAW DFT in VASP 6.6.1, in r²SCAN, HSE06, RPBE and PBEsol, all on that one structure, with a cutoff of 450 eV, real-space projectors, Gaussian smearing of 0.05 eV and a cube 20 Å wide, with the Coulomb kernel cut off. The PAW files are Ti_sv, C, N_GW and H. Each energy is the difference of two self-consistent total energies, with and without the hole (ΔSCF). The hole is spherical and has no spin, and the rest of the core is frozen. The runs have no spin. The electron leaves the molecule. With a hole the bands' fillings are held, with few or no empty bands, so VASP's warnings of too few bands and of their order are expected. The energy is minimised until a step gains under 3 meV, or for at most 40 steps (twice, if those still gain over 30), in PBEsol from the ground state's orbitals, and then in each other functional from the last one's. That aims at the state which grows out of the ground state, though where the hole pulls an empty level down, electrons can drift into it. Charges are Bader's, from critic2, and count the hole's own. They're only a rough guide to a shift, since a hole makes its atom's basin swell, and the border between two atoms of one element moves easily.", "scale": "The calculation gives only differences, so each functional is made to match one measured line of each element, which no shift depends on: Ti 2p3/2 at 453.8 eV from the Fermi level in titanium (as given by the X-Ray Data Booklet), with HSE06 made to match r²SCAN on TiCl4 gas instead; C 1s at 290.84 eV in CH4 gas (as given by Wang and Chong, 2025); N 1s at 405.52 eV in NH3 gas (as given by Jana and Herbert, 2023). ", "known_errors": "Our lab check was on free molecules. r²SCAN missed 90 measured shifts between two gases or two atoms of one by 0.14 eV on average, or 7% of their mean size (HSE06 by 0.16 eV, RPBE by 0.21 eV and PBEsol by 0.17 eV), and by 0.8 at most, and had the right sign in 86 of the 86 of 0.2 eV or more. That met our own marks. A transition metal's own line in a compound is less sure: r²SCAN missed 6 measured shifts of Ti, Cr, Fe and Co between gases by 0.45 eV on average, or 18% (HSE06 by 0.30 eV). The scale of Ti is set in a metallic crystal, and carries over to other materials less well. On such scales r²SCAN's binding energies of gases were off from measurements by -0.1 to +0.1 eV for Sn, -1.2 to -0.3 eV for Ti, -1.1 to -0.3 eV for Cr, +0.3 to +0.4 eV for Fe and +0.2 to +0.9 eV for Co (at most 0.3%), and no other element was tested. A distance between such a line and another element's has that error too, and shifts between like compounds should be surer. On the molecules by which we chose the PAW files, r²SCAN's shifts differed on average from those of all-electron PySCF, whose whole core relaxes, by 0.09 eV for Ti (3%; 3 molecules; 0.10 eV in the final-state part alone), 0.05 eV for C (1%; 10 molecules; 0.03 eV in the final-state part alone) and 0.04 eV for N (1%; 8 molecules; 0.02 eV in the final-state part alone). A line also depends on its structure: bonds 0.02 Å shorter moved one molecule's Hf 4f by 0.22 eV.", "lines": [{"line": "Ti 2p3/2", "atom": "Ti1", "which_is": "Ti bonded to 4 N", "atoms_like_it_with_itself": 1, "bond_lengths_ang": {"N": [1.91, 1.91, 1.92, 1.92]}, "binding_energy_eV": {"r²SCAN": 460.46, "HSE06": 460.46, "RPBE": 460.27, "PBEsol": 460.21}, "shifts": [{"from": "free TiCl4's Ti bonded to 4 Cl", "eV": {"r²SCAN": -4.49, "HSE06": -4.5, "RPBE": -4.32, "PBEsol": -4.35}, "initial-state_part_in_r²SCAN_eV": -3.9, "final-state_part_in_r²SCAN_eV": -0.59}], "in_r²SCAN": {"bader_charge_without_and_with_the_hole_e": [2.03, 1.75]}}, {"line": "C 1s", "atom": "C2", "which_is": "C bonded to 3 H and C", "atoms_like_it_with_itself": 4, "bond_lengths_ang": {"H": [1.09, 1.09, 1.09], "C": [1.53]}, "binding_energy_eV": {"r²SCAN": 289.98, "HSE06": 289.99, "RPBE": 289.93, "PBEsol": 290.0}, "shifts": [{"from": "free CH4's C bonded to 4 H", "eV": {"r²SCAN": -0.86, "HSE06": -0.85, "RPBE": -0.91, "PBEsol": -0.84}, "initial-state_part_in_r²SCAN_eV": 0.08, "final-state_part_in_r²SCAN_eV": -0.94}], "in_r²SCAN": {"bader_charge_without_and_with_the_hole_e": [0.03, -1.06], "range_of_the_like_atoms'_initial-state_shifts_from_this_one_eV": [-0.03, 0.05]}}, {"line": "C 1s", "atom": "C3", "which_is": "C bonded to 2 H, N and C", "atoms_like_it_with_itself": 4, "bond_lengths_ang": {"H": [1.09, 1.1], "N": [1.45], "C": [1.53]}, "binding_energy_eV": {"r²SCAN": 290.76, "HSE06": 290.8, "RPBE": 290.68, "PBEsol": 290.78}, "shifts": [{"from": "free CH4's C bonded to 4 H", "eV": {"r²SCAN": -0.08, "HSE06": -0.04, "RPBE": -0.16, "PBEsol": -0.06}, "initial-state_part_in_r²SCAN_eV": 1.09, "final-state_part_in_r²SCAN_eV": -1.17}], "in_r²SCAN": {"bader_charge_without_and_with_the_hole_e": [0.5, -0.68]}}, {"line": "N 1s", "atom": "N4", "which_is": "N bonded to 2 C and Ti", "atoms_like_it_with_itself": 4, "bond_lengths_ang": {"C": [1.45, 1.45], "Ti": [1.91]}, "binding_energy_eV": {"r²SCAN": 402.6, "HSE06": 402.66, "RPBE": 402.53, "PBEsol": 402.78}, "shifts": [{"from": "free NH3's N bonded to 3 H", "eV": {"r²SCAN": -2.92, "HSE06": -2.86, "RPBE": -2.99, "PBEsol": -2.74}, "initial-state_part_in_r²SCAN_eV": -0.38, "final-state_part_in_r²SCAN_eV": -2.54}], "in_r²SCAN": {"bader_charge_without_and_with_the_hole_e": [-1.25, -1.19], "range_of_the_like_atoms'_initial-state_shifts_from_this_one_eV": [-0.05, 0.1]}}, {"line": "C 1s", "atom": "C5", "which_is": "C bonded to 3 H and N", "atoms_like_it_with_itself": 4, "bond_lengths_ang": {"H": [1.09, 1.1, 1.1], "N": [1.45]}, "binding_energy_eV": {"r²SCAN": 290.64, "HSE06": 290.66, "RPBE": 290.55, "PBEsol": 290.61}, "shifts": [{"from": "free CH4's C bonded to 4 H", "eV": {"r²SCAN": -0.2, "HSE06": -0.19, "RPBE": -0.29, "PBEsol": -0.23}, "initial-state_part_in_r²SCAN_eV": 0.87, "final-state_part_in_r²SCAN_eV": -1.07}], "in_r²SCAN": {"bader_charge_without_and_with_the_hole_e": [0.41, -0.72], "range_of_the_like_atoms'_initial-state_shifts_from_this_one_eV": [0.0, 0.22]}}], "agreement_of_the_functionals": {"shifts_whose_sign_they_agree_on": 4, "shifts_whose_sign_they_disagree_on": 0, "other_shifts_within_0.1_eV_of_zero_in_one_or_more": 1, "their_mean_span": "0.15 eV, or 9% of the shifts' mean size"}, "structure": {"about": "In Å. The atoms with lines are numbered.", "atoms": ["Ti1 0.00 0.00 0.00", "C2 -3.55 -1.04 -1.05", "C3 1.35 0.59 2.66", "N4 -1.79 0.58 -0.35", "C5 -2.50 1.51 0.49", "C -0.10 3.01 -1.80", "C 1.26 2.36 -1.66", "N 1.25 1.16 -0.85", "C 2.58 0.61 -0.69", "H -0.82 2.33 -2.26", "H -0.49 3.29 -0.82", "H -0.03 3.91 -2.41", "H 1.97 3.09 -1.23", "H 1.66 2.12 -2.67", "H 2.56 -0.31 -0.09", "H 3.04 0.35 -1.66", "H 3.26 1.31 -0.19", "C -2.58 0.07 -1.46", "H -4.13 -1.38 -1.91", "H -4.25 -0.70 -0.29", "H -2.99 -1.89 -0.65", "H -1.90 -0.32 -2.23", "H -3.14 0.90 -1.92", "H -1.86 1.85 1.31", "H -3.40 1.06 0.94", "H -2.83 2.39 -0.07", "C 1.78 -2.78 -2.38", "C 0.51 -1.96 -2.15", "N 0.15 -1.76 -0.76", "C -0.15 -2.99 -0.06", "H 2.62 -2.34 -1.85", "H 1.66 -3.81 -2.02", "H 2.02 -2.83 -3.44", "H -0.33 -2.45 -2.68", "H 0.64 -0.98 -2.62", "H -0.56 -2.77 0.93", "H 0.74 -3.62 0.10", "H -0.88 -3.59 -0.61", "C 2.27 -0.44 3.32", "N 0.26 0.01 1.90", "C -0.75 -0.63 2.71", "H 3.08 0.06 3.85", "H 1.73 -1.05 4.05", "H 2.70 -1.10 2.57", "H 1.94 1.22 1.99", "H 0.94 1.26 3.43", "H -1.61 -0.92 2.10", "H -0.39 -1.54 3.22", "H -1.12 0.05 3.49"]}, "run_times": ["the ground state of a molecule in VASP, in PBEsol and then RPBE and then r²SCAN and then HSE06 (49 atoms): 570 s on 16 vCPUs (Intel Xeon).", "a core hole of a molecule in VASP, in PBEsol and then RPBE and then r²SCAN and then HSE06, 5 runs (49 atoms): 469 to 1,560 s each on 16 vCPUs (AMD EPYC, Intel Xeon)."]}